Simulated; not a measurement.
{"formula": "Sc2Ni9In", "space_group": "R-3m", "property": "orbital make-up of the electronic states", "method": {"name": "r²SCAN, with Löwdin's projections of the states", "program": "our DFT code", "known_error": "In our tests on 61 crystals, our DFT code and VASP agreed within 0.05 eV on a centre and 1 point on a share nine times in ten, but another choice of orbitals often changes a share by 10 to 60% of itself, and typically moves a centre by 0.1 eV, or by 0.3 for an early metal's d and 0.7 for a metal's p."}, "notes": ["Our DFT code projects the states on free atoms' orbitals, made orthogonal by Löwdin's method, and our own script averages over energy, so counts and shares are approximate.", "A shell's centre is the mean energy of the middle 80% of its filled states, over all its element's atoms, and its marks are the means around their 10% and 90% points. Its count includes its share of the bonds, so a formally empty shell has one too.", "Energies are from the Fermi level, and states are counted down to −12 eV, or −17 for Sc 3d, In 5s and In 5p. A shell may have gaps between its marks, so its centre is a mean and needn't be a level. Weight in a distant band can pull a mark far out, and the centre too.", "Densities of states are of both spins, and are converged to about 5%, except beside narrow peaks and in dips. Those at the Fermi level are averaged over about 0.1 eV, so beside a steep edge they take in its tail.", "The rest of the states lies in shells that aren't named, such as most elements' outer s, or in no orbital, as between the atoms. Most metals' empty p shells aren't projected on, so their neighbours' counts and shares take in part of that weight.", "The d shell of Sc is wide enough to take in part of the neighbours' states, so its weight in the filled states and at the Fermi level can be too high.", "These states are calculated without spin–orbit coupling, which would split In 5p."], "caution": "The crystal's structure or ground state is in some doubt; see the notes after the results.", "values": {"filled_shells": {"Sc 3d": {"electrons_per_atom": 1.9, "centre_eV": -2.49, "lower_mark_eV": -4.5, "upper_mark_eV": -0.8}, "Ni 3d": {"electrons_per_atom": 8.9, "centre_eV": -2.06, "lower_mark_eV": -3.7, "upper_mark_eV": -0.6}, "In 5s": {"electrons_per_atom": 1.3, "centre_eV": -6.47, "lower_mark_eV": -8.6, "upper_mark_eV": -1.9}, "In 5p": {"electrons_per_atom": 2.5, "centre_eV": -4.03, "lower_mark_eV": -6.6, "upper_mark_eV": -1.6}}, "states_at_the_fermi_level_per_eV_per_atom": 0.82, "mean_states_per_eV_per_atom_in_ranges_from_the_fermi_level": {"−1.5 to 0 eV": 1.74, "−0.3 to 0 eV": 0.74, "0 to 0.3 eV": 0.82, "0 to 1.5 eV": 0.64}, "shares_at_the_fermi_level_percent": {"Ni 3d": 77, "Sc 3d": 7, "In 5p": 3, "In 5s": 1, "the rest": 12}, "states_at_the_fermi_level_per_eV_per_atom_of_its_element": {"Sc 3d": 0.34, "Ni 3d": 0.84, "In 5s": 0.086, "In 5p": 0.34}}, "structure": {"cell": {"a": 4.771, "c": 23.611}, "sites": [["Sc", "6c", 0, 0, 0.362], ["Ni", "3a", 0, 0, 0], ["Ni", "6c", 0, 0, 0.1664], ["Ni", "18h", 0.1649, 0.8351, 0.749], ["In", "3b", 0, 0, 0.5]], "relaxed_in": "r²SCAN", "starting_structure": "a calculated one from the Alexandria database"}, "ground_state": {"method": "r²SCAN", "program": "our DFT code", "energy_above_hull_meV_per_atom": 68, "magnetic_order": "ferromagnetic"}, "notes_on_the_results": {"notes": ["Within 1.5 eV of the Fermi level the density of states, per eV and atom and averaged over about 0.1 eV, is highest (2.68) at −1.05 eV. Within 1.5 eV of the Fermi level it is lowest (0.50) at +0.70 eV.", "The remaining notes are on the crystal's structure and ground state.", "DFT often gives a metal weak moments that the real one lacks, so this one's may not be real."]}, "run_times": {"this_property": ["Our DFT code, r²SCAN single point with density of states (12 atoms, 9×9×9 k-mesh, 16×16×16 k-mesh for the density of states, spin-polarised): 1.7 min on 16 vCPUs (Intel Xeon)."]}}